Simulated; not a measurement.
{"film": "amorphous SiO₂ with one OH group to six Si", "guest": "Be", "method": "Plane-wave PAW DFT in our DFT code, at Γ, in fixed periodic cells with one added atom of the guest. Many starts were proposed by a learned potential, and r²SCAN found every structure here, with a cutoff of 330 eV, coarse grids and a held total spin. Energies are single points at those structures, with a free spin and the program's search for lower electronic states, in r²SCAN, r²SCAN+rVV10 and PBEsol at 570 eV, and in HSE06 and DD-PBE0 at 510 eV. (The cutoffs are smooth, and the program's warnings quote their upper ends, 10% higher.) Another method may prefer another site, spin or path than r²SCAN's. DD-PBE0 is PBE0 with 1/ε∞ of exact exchange, here 0.47. A full shell with a wide gap was tested for a magnetic state only in r²SCAN. There is no spin–orbit coupling, and no thermal or zero-point term. A cell's highest filled and lowest empty Kohn–Sham levels are given where they lie at the guest, shifted for its images, which can put them outside the gap.", "cells": "The film is modelled by 5 periodic cells, with no surface, which were chosen from 12 for a low energy and a wide gap. Each was built from chosen groups, with no dangling bond, by Wooten, Winer and Weaire's bond switching on our own rough springs, at a chosen 2.15 g/cm³, so its chemistry is assumed, and a deposited film has more defects. The learned potential PET-MAD-S 1.6 then relaxed each, with or without a brief anneal, and kept whichever of 60 or more local disturbances lowered it, and r²SCAN+rVV10 relaxed it to zero stress. This record uses 3 of them.", "check_against_measurements": "We found no measured energy of solution or charge level to check these against. Ten ions' bonds in silica, two silicate glasses and As₂Se₃ were a mean of 3.7% from those in X-ray absorption, and mostly too long, which missed our mark of 3%. The measured ions have compensating charges nearby, which these lack, and six are in a glass of another composition.", "known_errors": "Cells scatter by a median 0.14 eV, and in 10 trials another seed's first search moved the stablest energy by a mean of 0.15 eV (each about 6% of a typical one), and at worst by 0.65 eV. In cells four times as large, 9 energies at charge +1 moved by a mean of 0.02 eV (about 1%), 16 at +2 by 0.10 eV (2%), and 10 at higher charges by 0.25 eV (5%), and at worst by 0.53 eV. About a tenth of charged sites have a potential that is centred away from the guest, and can be further off. VASP's r²SCAN, at the same structures, differed from 21 energies of solution by a mean of 0.04 eV (1.5%). A search twice as hard found a site over 0.1 eV lower for 16 of 81 charges, and ended that much higher for 3. Real films have rarer and deeper sites, and other defects, than a few small cells do, and their density may differ.", "film_alone": {"atoms_in_a_cell": {"Si": 36, "O": 75, "H": 6}, "density_g_per_cm3": 2.2, "r²SCAN_permittivity_at_Γ_as_a_median_of_three_cells": {"static": 3.94, "optical": 2.13}, "gap_at_Γ_eV": {"r²SCAN": 6.36, "r²SCAN+rVV10": 6.23, "PBEsol": 5.64, "HSE06": 7.5, "DD-PBE0": 10.59}}, "definitions": "An energy of solution is that of moving one atom from its own crystal (hcp Be, relaxed in each semilocal method on a dense mesh), or from the vacuum, to the lowest site found in a cell. Any electrons go to or from the middle of that method's gap. A real contact sets another Fermi level, and each eV higher adds the charge × 1 eV, so a negative energy needn't mean that the metal dissolves. A charge is the whole cell's, and needn't be the guest's oxidation state. Its images are corrected by Kumagai and Oba's scheme. Charges from 0 to +2 were tried. A learned potential relaxed over 100 starts in a cell, in its voids and its bonds, and at each charge r²SCAN relaxed the lowest few and some others. The guest replaces no atom, so a slow reaction with the film could end lower. A charge has values only if r²SCAN leaves no loose electron, hole or spin in the film in at least half of the cells, though the film's own bonds may take up or give a pair of electrons. A level under 0 or over the gap lies in a band. Two of the film's atoms count as bonded up to 0.33 Å over their covalent radii's sum, unless both are Si, Ge, B or P and they share two or more N, O or C neighbours. A bond is listed as broken or made only if their distance also changes by over 0.5 Å, and a metal's contacts with metals, Si or Ge aren't listed.", "stablest_charge_at_mid-gap": {"r²SCAN": "0", "r²SCAN+rVV10": "0", "PBEsol": "0", "HSE06": "0", "DD-PBE0": "0"}, "its_mean_energy_of_solution_eV": {"from_its_crystal": {"r²SCAN": -1.73, "r²SCAN+rVV10": -1.76, "PBEsol": -1.25}, "from_the_free_atom": {"r²SCAN": -5.53, "r²SCAN+rVV10": -5.64, "PBEsol": -5.24, "HSE06": -5.17, "DD-PBE0": -5.19}}, "mean_charge_levels_over_the_valence_edge_eV": {"r²SCAN": {"+2/0": 2.13}, "r²SCAN+rVV10": {"+2/0": 2.14}, "PBEsol": {"+2/0": 2.03}, "HSE06": {"+2/0": 3.11}, "DD-PBE0": {"+2/0": 4.99}}, "methods_agree_on": {"the_stablest_charge": true, "the_sign_from_its_crystal": true, "the_sign_from_the_free_atom": true}, "by_charge": {"0": {"mean_from_its_crystal_eV": {"r²SCAN": -1.73, "r²SCAN+rVV10": -1.76, "PBEsol": -1.25}, "mean_from_the_free_atom_eV": {"r²SCAN": -5.53, "r²SCAN+rVV10": -5.64, "PBEsol": -5.24, "HSE06": -5.17, "DD-PBE0": -5.19}, "r²SCAN_lowest_sites": {"cell 1": {"from_its_crystal_eV": -1.95, "film's_bonds_changed": {"broken": {"O–H": 2}, "made": {"H–H": 1}}, "neighbours_Å": "O 1.46, O 1.47, O 1.68", "guest's_Bader_charge_e": 1.76, "cell's_moment_μB": 0, "highest_filled_level": {"over_the_film's_valence_edge_eV": 0.29, "share_on_the_guest": 0.02}, "atoms_within_3.6_Å_of_the_guest_xyz": "O 1.39 0.32 -0.32; O -1.01 -0.80 -0.71; O -0.45 0.48 1.54; Si -2.19 -1.65 -0.09; Si 0.48 1.71 2.21; H -0.60 0.68 -2.70; Si 2.93 0.05 -0.31; Si -1.74 -0.14 2.40; O 0.77 2.75 1.04; O -2.35 -1.31 1.51; O -3.12 1.30 0.22; H -0.25 1.11 -3.20; O 1.74 0.99 2.83"}, "cell 2": {"from_its_crystal_eV": -1.5, "film's_bonds_changed": {"broken": {"Si–O": 1, "O–H": 2}, "made": {"Si–O": 1, "H–H": 1}}, "neighbours_Å": "O 1.47, O 1.51, O 2.00", "guest's_Bader_charge_e": 1.77, "cell's_moment_μB": 0, "atoms_within_3.6_Å_of_the_guest_xyz": "O 0.41 1.27 -0.62; O 0.12 -1.33 0.71; O -1.89 -0.56 -0.36; Si -1.40 -1.86 0.56; Si 0.48 2.34 -1.83; Si -2.47 -0.13 -1.81; O -1.39 -0.56 -2.92; O 1.13 -1.07 -2.99; O 1.38 0.38 3.11; O -2.58 1.46 -1.82; O -2.25 -1.90 1.91; O 0.34 1.48 -3.22; Si 0.00 -0.06 -3.56"}, "cell 3": {"from_its_crystal_eV": -1.75, "film's_bonds_changed": {"broken": {"Si–O": 1, "O–H": 2}, "made": {"Si–O": 1, "H–H": 1}}, "neighbours_Å": "O 1.47, O 1.51, O 1.71", "guest's_Bader_charge_e": 1.77, "cell's_moment_μB": 0, "highest_filled_level": {"over_the_film's_valence_edge_eV": 0.46, "share_on_the_guest": 0.02}, "atoms_within_3.6_Å_of_the_guest_xyz": "O 0.32 0.76 -1.22; O -0.30 -1.48 0.03; O 0.59 0.40 1.55; H 0.79 1.32 1.80; Si 1.02 -2.35 -0.01; Si 1.43 -0.88 2.31; O 2.08 -1.68 1.08; Si 0.82 0.74 -2.72; O -2.06 2.34 0.45; O 1.78 -2.37 -1.43; O 0.29 3.34 0.71; O 0.37 -1.82 3.04"}}}, "+2": {"mean_from_its_crystal_eV": {"r²SCAN": 0.36, "r²SCAN+rVV10": 0.2, "PBEsol": 0.33}, "mean_from_the_free_atom_eV": {"r²SCAN": -3.44, "r²SCAN+rVV10": -3.69, "PBEsol": -3.65, "HSE06": -3.88, "DD-PBE0": -4.58}, "r²SCAN_lowest_sites": {"cell 1": {"from_its_crystal_eV": 0.3, "charge_correction_in_that_eV": 1.62, "film's_bonds_changed": "none", "neighbours_Å": "O 1.57, O 1.65, O 1.72, O 1.94", "guest's_Bader_charge_e": 1.78, "cell's_moment_μB": 0, "atoms_within_3.6_Å_of_the_guest_xyz": "O -0.36 -1.46 -0.48; O -0.20 0.07 1.64; O 1.59 0.38 -0.52; O -1.71 0.82 -0.40; H 1.70 1.34 -0.42; H 0.23 -2.04 -1.00; H -1.68 1.80 -0.30; O 0.79 2.31 1.03; Si 0.57 1.40 2.35; Si -1.87 -2.14 -0.07; Si -1.58 -0.51 2.42; O -2.14 -1.65 1.43; Si 3.15 -0.43 -0.28; Si -3.20 0.21 -1.00; O 3.04 -0.83 1.28; O -2.96 -1.40 -0.98"}, "cell 2": {"from_its_crystal_eV": 0.42, "charge_correction_in_that_eV": 1.6, "film's_bonds_changed": "none", "neighbours_Å": "O 1.60, O 1.69, O 1.70, O 1.72", "guest's_Bader_charge_e": 1.78, "cell's_moment_μB": 0, "atoms_within_3.6_Å_of_the_guest_xyz": "O -1.46 0.65 -0.10; O 1.19 0.95 -0.75; O 0.05 -1.56 -0.66; O 0.50 -0.71 1.49; H 1.58 1.56 -0.11; H -1.64 1.46 0.42; Si 1.07 -2.05 0.58; O -1.16 -0.28 -2.46; Si -2.09 0.80 -1.70; Si -0.87 -1.83 -2.07; O 2.57 -1.79 0.16; Si 2.13 1.07 -2.21; Si 0.21 -0.68 3.18; O 2.06 -0.39 -2.87; O -1.79 2.32 -2.09"}, "cell 3": {"from_its_crystal_eV": 0.35, "charge_correction_in_that_eV": 1.73, "film's_bonds_changed": "none", "neighbours_Å": "O 1.61, O 1.65, O 1.71, O 1.72", "guest's_Bader_charge_e": 1.77, "cell's_moment_μB": 0, "atoms_within_3.6_Å_of_the_guest_xyz": "O -0.19 1.03 -1.21; O 0.86 -1.28 -0.58; O 0.88 0.68 1.30; O -1.36 -0.15 1.03; H 0.38 -1.78 -1.26; H -1.06 1.30 -1.55; Si -0.34 0.21 2.34; Si 1.22 1.77 -1.86; O 2.05 2.04 -0.51; Si 1.78 2.13 1.09; Si -2.94 0.55 0.84; Si 2.40 -2.01 -0.32; O -3.18 0.35 -0.73; O -0.01 -1.11 3.11; O 2.69 -1.70 1.22; O 1.97 0.69 -2.78"}}}}, "charges_with_no_value": {"+1": "In r²SCAN much of the spin lies in the film, away from the guest, in most or all of the cells."}, "doubts": ["Some of these results are doubtful; see the notes after them."], "notes_on_the_results": {"doubts": ["No lower charge than the stablest was tried."]}, "run_times": ["the guest's starting places, by geometry alone, 3 runs: 13 to 19 s each on 4 vCPUs (AMD EPYC 9755).", "relaxations with a learned potential, and not DFT, 18 runs (118 atoms): 7 to 28 s each on one shared H100.", "relaxations at each charge, in r²SCAN at the searches' cutoff, in our DFT code, 3 runs (118 atoms): 37 to 70 s each on one H100.", "single points in r²SCAN, then r²SCAN+rVV10, then PBEsol, with the search for lower states, in our DFT code, 9 runs (117 to 118 atoms): 43 to 238 s each on 8 vCPUs (AMD EPYC, AMD EPYC 9755, Intel Xeon).", "single points in HSE06, then DD-PBE0, with the search for lower states, in our DFT code, 3 runs (117 atoms): 13 to 15 s each on one H200.", "relaxations at each charge, in r²SCAN at the searches' cutoff, in our DFT code, 3 runs (118 atoms): 32 to 40 s each on 4 vCPUs (AMD EPYC 9755).", "single points in HSE06, then DD-PBE0, with the search for lower states, in our DFT code, 6 runs (118 atoms): 14 to 25 s each on one H100.", "relaxations of the film with the guest taken out, in r²SCAN at the searches' cutoff, in our DFT code, 3 runs (117 atoms): 204 to 268 s each on 4 vCPUs (AMD EPYC 9755).", "single points in r²SCAN, with the search for lower states, in our DFT code, 3 runs (117 atoms): 111 to 447 s each on 8 vCPUs (AMD EPYC 9755).", "the free atom in r²SCAN, in our DFT code (1 atoms): 161 s on 8 vCPUs (AMD EPYC).", "the free atom in r²SCAN+rVV10, in our DFT code (1 atoms): 165 s on 8 vCPUs (AMD EPYC).", "the free atom in PBEsol, in our DFT code (1 atoms): 28 s on 8 vCPUs (AMD EPYC).", "the free atom in HSE06, in our DFT code (1 atoms): 61 s on 8 vCPUs (AMD EPYC).", "the free atom in DD-PBE0, in our DFT code (1 atoms): 83 s on 8 vCPUs (AMD EPYC).", "the guest's own crystal, relaxed in r²SCAN, in our DFT code (2 atoms): 19 s on 8 vCPUs (AMD EPYC).", "the guest's own crystal, relaxed in r²SCAN+rVV10, in our DFT code (2 atoms): 23 s on 8 vCPUs (AMD EPYC).", "the guest's own crystal, relaxed in PBEsol, in our DFT code (2 atoms): 16 s on 8 vCPUs (AMD EPYC)."]}